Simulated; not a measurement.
{"formula": "RbCr3F9", "space_group": "P6/mmm", "property": "orbital make-up of the electronic states", "method": {"name": "r²SCAN+U (U = 1 eV on Cr), with Löwdin's projections of the states", "program": "our DFT code", "known_error": "In our tests on eleven compounds of Cr to Ni, VASP's U, which acts on other orbitals than our DFT code's, gave the d states 1 to 9 points more of the valence edge, in one made the lowest empty state another band's, and moved the d states' centre up by up to 0.4 eV and the anion's p down by up to 0.6 in the five where those were compared, while another choice of orbitals often changes a share by 10 to 60% of itself."}, "notes": ["Our DFT code projects the states on free atoms' orbitals, made orthogonal by Löwdin's method, and our own script averages over energy, so counts and shares are approximate.", "A shell's centre is the mean energy of the middle 80% of its filled states, over all its element's atoms, and its marks are the means around their 10% and 90% points. Its count includes its share of the bonds, so a formally empty shell has one too.", "What a shell has below the lowest energy that is counted, as in the 2s bands of N, O and F, is left out, so its count can be short.", "Energies are from the Fermi level, and states are counted down to −12 eV, or −17 for Rb 4p. A shell may have gaps between its marks, so its centre is a mean and needn't be a level. Weight in a distant band can pull a mark far out, and the centre too.", "The U lowers the filled states of the shell that it acts on and raises the empty ones, so these figures depend on its size.", "Densities of states are of both spins, and are converged to about 5%, except beside narrow peaks and in dips. Those at the Fermi level are averaged over about 0.1 eV, so beside a steep edge they take in its tail.", "The empty d shell of Rb isn't projected on, though those of Ca, Sr and Ba are. So the other atoms' figures take in part of that weight, and can read up to about a fifth higher than they would beside one of those three.", "The rest of the states lies in shells that aren't named, such as most elements' outer s, or in no orbital, as between the atoms. Most metals' empty p shells aren't projected on, so their neighbours' counts and shares take in part of that weight.", "These states are calculated without spin–orbit coupling, which would split Rb 4p.", "The remaining notes are on the crystal's structure and ground state.", "r²SCAN+U can choose the wrong magnetic order, or give one to a crystal that really has none."], "caution": "The crystal's structure or ground state is in some doubt; see the notes after the results.", "structure": {"cell": {"a": 7.393, "c": 3.939}, "sites": [["Rb", "1a", 0, 0, 0], ["Cr", "3g", 0.5, 0, 0.5], ["F", "3f", 0.5, 0, 0], ["F", "6m", 0.2024, 0.4048, 0.5]], "relaxed_in": "r²SCAN+U (U = 1 eV on Cr)", "starting_structure": "a calculated one from the Alexandria database"}, "values": {"filled_shells": {"Rb 4p": {"electrons_per_atom": 6.0, "centre_eV": -12.47, "lower_mark_eV": -12.7, "upper_mark_eV": -12.4}, "Cr 3d": {"electrons_per_atom": 3.9, "centre_eV": -4.35, "lower_mark_eV": -8.3, "upper_mark_eV": -1.9}, "F 2p": {"electrons_per_atom": 5.6, "centre_eV": -7.01, "lower_mark_eV": -8.6, "upper_mark_eV": -5.5}}, "states_at_the_fermi_level_per_eV_per_atom": 0.1, "mean_states_per_eV_per_atom_in_ranges_from_the_fermi_level": {"−1.5 to 0 eV": 0.051, "−0.3 to 0 eV": 0.11, "0 to 0.3 eV": 0.11, "0 to 1.5 eV": 0.19}, "shares_at_the_fermi_level_percent": {"Cr 3d": 81, "F 2p": 11, "the rest": 9}, "states_at_the_fermi_level_per_eV_per_atom_of_its_element": {"Cr 3d": 0.35, "F 2p": 0.016}}, "ground_state": {"method": "r²SCAN+U", "program": "our DFT code", "energy_above_hull_meV_per_atom": 3, "magnetic_order": "ferromagnetic"}, "notes_on_the_results": {"notes": ["Within 1.5 eV of the Fermi level the density of states, per eV and atom and averaged over about 0.1 eV, is highest (0.30) at +0.75 eV. It stays above half of that from +0.28 to +1.23 eV. Unaveraged, it is under 0.002, as in a gap or a very light band, from about −2.23 to −0.73 eV.", "The remaining notes are on the crystal's structure and ground state.", "The electrons with a U may settle in several states, and this is the lowest that a search found in this cell.", "The ground state's Fermi level lies about 0.7 eV above a gap of about 1.5 eV, with 1 electron between them for every 13 atoms.", "The crystal comes out as a metal with its U, which suits insulators: a U favours moments, and an order of charges or orbitals that would open a gap can be missed."]}, "run_times": {"this_property": ["Our DFT code, r²SCAN+U single point with density of states (13 atoms, 324 k-points, 1,700-point k-mesh for the density of states, spin-polarised): 17 s on 16 vCPUs (AMD EPYC)."]}}